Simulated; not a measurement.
{"formula": "Ag2CdSiSe4", "space_group": "I-42m", "property": "band gap", "method": {"name": "HSE06, without phonons or spin–orbit coupling, but for the values that name the coupling", "program": "dft", "known_error": "In our tests on 80 compounds of Cu or Ag, HSE06 missed the measured gap by 0.35 eV on average, and was usually too narrow."}, "notes": ["Coordinates of k are in the reciprocal axes of the conventional cell."], "structure": {"cell": {"a": 5.801, "c": 12.022}, "sites": [["Ag", "4d", 0, 0.5, 0.25], ["Cd", "2a", 0, 0, 0], ["Si", "2b", 0, 0, 0.5], ["Se", "8i", 0.2217, 0.2217, 0.3846]], "relaxed_in": "r²SCAN+rVV10", "starting_structure": "a calculated one, made by putting other elements into a structure from the Materials Project or the Crystallography Open Database and relaxing it with the learned potential PET-OMat"}, "values": {"band_gap_eV": 1.4, "gap_type": "indirect", "valence_top_at": "zone-boundary point k = (0.5, 0.5, 0)", "conduction_bottom_at": "Γ", "least_direct_gap_eV": 1.46, "least_direct_gap_at": "Γ", "band_gap_with_spin_orbit_eV": 1.4}, "ground_state": {"method": "r²SCAN+rVV10", "program": "dft", "energy_above_hull_meV_per_atom": 30, "band_gap_eV": 0.78, "magnetic_order": "none"}, "notes_on_the_results": {"notes": ["Spin–orbit coupling doesn't change the gap in r²SCAN on this structure, and so is taken not to change HSE06's."]}, "run_times": {"this_property": ["HSE06 single point with band energies (8 atoms, 75 k-points, bands at 2 k-points): 61 s on 16 vCPUs (Intel Xeon).", "r²SCAN single point, 2 runs (8 atoms): 7 s (75 k-points) and 10 s (200 k-points) on 4 vCPUs (Intel Xeon).", "r²SCAN single point with band energies, 2 runs (8 atoms, 147 k-points): 10 s (bands at 7 k-points) and 22 s (bands at 71 k-points) on 4 vCPUs (Intel Xeon).", "r²SCAN+SOC single point with band energies (8 atoms, 75 k-points, with a search for the band edges): 85 s on 16 vCPUs (AMD EPYC).", "Together these used 42 vCPU-minutes.", "Of these, the runs added for a study of the band edges with spin–orbit coupling used 26 vCPU-minutes."]}}